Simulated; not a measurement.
{"formula": "Cu2PO4", "space_group": "P-1", "property": "lattice thermal conductivity", "of": {"temperature_K": 300}, "method": {"name": "the phonons' Boltzmann equation with three-phonon, four-phonon and isotope scattering but none by electrons or spins, and wave-like tunnelling between branches, on forces from r²SCAN", "program": "The DFT code, and phono3py 4.13, with our own scripts for the force constants, the four-phonon rates and the isotopes' scattering", "known_error": "In our test on six metals, against the lattice's part in published calculations that have the electrons' scattering, three came within 15% and three were about 2 to 4 times too high, and four carbides and nitrides that we checked for their high values were 4 to 9 times too high. Our first tests had four-phonon rates from the quartic constants alone. With this record's method, on r²SCAN's or r²SCAN+rVV10's forces from the DFT code, 68 crystals' conductivities near 300 K lay a median of 12% above their measured values, and missed them by a factor of 1.3 on average. Most of those have no molecular ion. With these four-phonon rates, θ-TaN's comes out at half its measured value."}, "notes": ["The crystal is taken as perfectly ordered, and any mixing of its elements on one kind of site, as in a solid solution, would usually lower the conductivity, and greatly if their masses differ widely.", "The conductivity is a mean over directions, for the perfect lattice as it is at 0 K, whether or not that survives to this temperature.", "The force constants were fitted to the forces in 142 randomly displaced supercells, without the long-range forces of Born charges, which need a gap.", "The forces are those of the ferrimagnetic state that was calculated, at 0 K. Heat that the spins carry is left out, and so is their scattering of phonons. That scattering would lower the lattice's part, above all where the spins are disordered.", "In r²SCAN the crystal has no gap, or one of under 0.1 eV. Heat that electrons carry, which is most of a good metal's, is left out, and so is their scattering of phonons. In our test, InAs, InSb and black phosphorus, whose calculated gaps are under 0.1 eV, came within 13% of their measured conductivities. Cu, TiC and θ-TaN came within 15% of the lattice's part in published calculations that have that scattering, but W was 4 times as high. Al was about 2 to 3.5 times as high as published even without it. TiN, HfN, TaC and NbC, which were checked for their high values, were 4 to 9 times as high as published lattice parts.", "The strongest bonds set the cubic forces' share, which says little of a loosely held atom.", "The carriers' medians are weighted by the heat that each mode carries, and that of the free path needn't be the product of the other two. These medians follow whichever modes still carry the heat, so more scattering can raise them.", "The carriers' speed along a direction is only its part that way, and the figures that name no direction are of the mean.", "Branches are counted from the lowest at each wavevector.", "The phonons' mesh has 245 wavevectors, and a listed mode's share of the heat is that of all its equivalent wavevectors together. The modes nearest Γ also stand for the longer waves that the mesh misses, so their shares, and those of the lowest frequencies, depend on the mesh. The four-phonon rates are sampled at random, so the lifetime and share of a mode that is scattered mostly that way can be far off.", "Tunnelling between branches is in the conductivity, and is left out of the shares of the heat and of the medians.", "An element's sites are numbered in the order in which the structure lists them.", "The heat capacity and the diffusivity too are the vibrations' alone.", "The supercells' electrons are smeared by 0.2 eV, which weakens any anomaly that comes from the Fermi surface.", "Wavevectors q are in the reciprocal axes of the conventional cell.", "The remaining notes are on the crystal's structure and ground state.", "r²SCAN binds monovalent Cu in oxides too weakly against divalent Cu and the metal, by about 0.1 eV for each Cu atom in our test against measurement. So it makes Cu₂O unstable against CuO and Cu, though the real one is stable.", "Without a U, r²SCAN can turn an insulating oxide or halide with moments into a metal.", "r²SCAN can give a metal moments that are too large, or that the real one lacks, and can choose the wrong order."], "structure": {"cell": {"a": 5.999, "b": 6.2, "c": 9.27, "alpha": 74.13, "beta": 84.31, "gamma": 79.59}, "sites": [["Cu", "2i", 0.026, 0.1162, 0.2286], ["Cu", "2i", 0.192, 0.3272, 0.4709], ["Cu", "2i", 0.4356, 0.1856, 0.8485], ["Cu", "2i", 0.4515, 0.6164, 0.8666], ["P", "2i", 0.1209, 0.6989, 0.1164], ["P", "2i", 0.2901, 0.805, 0.5019], ["O", "2i", 0.1245, 0.2561, 0.8305], ["O", "2i", 0.1337, 0.6453, 0.4783], ["O", "2i", 0.151, 0.7132, 0.9452], ["O", "2i", 0.1947, 0.0495, 0.4091], ["O", "2i", 0.2416, 0.4608, 0.1996], ["O", "2i", 0.245, 0.885, 0.1451], ["O", "2i", 0.2783, 0.8024, 0.6685], ["O", "2i", 0.4731, 0.2619, 0.5614]], "relaxed_in": "r²SCAN", "starting_structure": "a calculated one from the Materials Project"}, "values": {"conductivity_W_per_m_K": 1.5, "conductivity_by_axis_W_per_m_K": {"a": 2.3, "b": 1.1, "c": 1.1}, "principal_conductivities_W_per_m_K": [0.98, 1.1, 2.5], "isotopically_pure_conductivity_W_per_m_K": 1.5, "conductivity_in_100_nm_grains_W_per_m_K": 1.4, "conductivity_by_axis_within_one_100_nm_grain_W_per_m_K": {"a": 2.1, "b": 0.97, "c": 0.98}, "frequency_below_which_heat_is_carried_in_100_nm_grains_cm-1": {"50%": 101, "90%": 268}, "percent_of_heat_by_the_lowest_three_branches_in_100_nm_grains": 33, "lattice_thermal_diffusivity_mm2_per_s": 0.61, "isochoric_heat_capacity_MJ_per_m3_K": 2.51, "heat_carriers": {"median_free_path_nm": 2.7, "median_speed_km_per_s": 1.9, "median_lifetime_ps": 1.9, "percent_of_heat_capacity_that_carries_half_the_heat": 2.6}, "heat_carriers_along_the_best_direction": {"median_speed_km_per_s": 1.6, "median_lifetime_ps": 1.6, "percent_of_heat_capacity_that_carries_half_the_heat": 2.5}, "heat_carriers_along_the_worst_direction": {"median_speed_km_per_s": 0.96, "median_lifetime_ps": 1.7, "percent_of_heat_capacity_that_carries_half_the_heat": 2.2}, "frequency_below_which_heat_is_carried_cm-1": {"50%": 78, "90%": 250}, "percent_of_heat_by_frequency_cm-1": {"0 to 50": 41, "50 to 100": 16, "100 to 150": 16, "150 to 200": 9, "200 to 250": 8, "250 to 300": 3, "300 to 350": 1, "350 to 400": 3, "over 400": 3}, "percent_of_heat_by_branch": {"1": 18, "2": 20, "3": 5, "4": 1, "5": 1, "6": 2, "7 to 84": 53}, "modes_that_carry_the_most_heat": [{"branch": 2, "at": "q = (1/7, 0, 0)", "equivalent_wavevectors": 2, "frequency_cm-1": 23, "speed_km_per_s": 2.7, "lifetime_ps": 31, "percent_of_heat": 4.4}, {"branch": 2, "at": "q = (0, 1/7, 1/5)", "equivalent_wavevectors": 2, "frequency_cm-1": 28, "speed_km_per_s": 3.1, "lifetime_ps": 22, "percent_of_heat": 3.7}, {"branch": 2, "at": "q = (0, 1/7, 0)", "equivalent_wavevectors": 2, "frequency_cm-1": 24, "speed_km_per_s": 2.9, "lifetime_ps": 21, "percent_of_heat": 3.3}, {"branch": 1, "at": "q = (0, 0, 1/5)", "equivalent_wavevectors": 2, "frequency_cm-1": 15, "speed_km_per_s": 2.0, "lifetime_ps": 46, "percent_of_heat": 3.1}, {"branch": 1, "at": "q = (1/7, 0, 1/5)", "equivalent_wavevectors": 2, "frequency_cm-1": 28, "speed_km_per_s": 2.6, "lifetime_ps": 24, "percent_of_heat": 2.5}, {"branch": 2, "at": "q = (0, 0, 1/5)", "equivalent_wavevectors": 2, "frequency_cm-1": 20, "speed_km_per_s": 2.6, "lifetime_ps": 18, "percent_of_heat": 2.1}, {"branch": 3, "at": "q = (0, 0, 1/5)", "equivalent_wavevectors": 2, "frequency_cm-1": 37, "speed_km_per_s": 4.3, "lifetime_ps": 5.8, "percent_of_heat": 1.9}, {"branch": 1, "at": "q = (1/7, 0, 0)", "equivalent_wavevectors": 2, "frequency_cm-1": 20, "speed_km_per_s": 2.5, "lifetime_ps": 15, "percent_of_heat": 1.7}], "heat_capacity_weighted_anharmonic_linewidth_percent_of_frequency": 3.5, "cubic_forces_at_classical_thermal_displacements_percent_of_harmonic": 15, "four_phonon_percent_of_heat_carrying_phonons_scattering": 26, "tunnelling_percent_of_conductivity": 32}, "ground_state": {"method": "r²SCAN", "program": "dft", "energy_above_hull_meV_per_atom": 24, "magnetic_order": "ferrimagnetic", "kind_of_order_is_decided_in_this_method": false}, "notes_on_the_results": {"notes": ["The isotopes' scattering is by Tamura's formula, with each atom's density of modes from our own sum over 11,904 wavevectors, in place of phono3py's widths.", "The four-phonon rates are our own sum of the golden rule. Beside the quartic constants, their amplitude has the cubic ones in second order, which cancel much of the quartic term where stiff bonds swing.", "Resonances, which the three-phonon rates already count, are subtracted from the four-phonon ones, and a rate that then falls below zero is set to zero.", "The direction of the lowest principal value lies 22° from b.", "The mean conductivity may not be converged, since in the relaxation-time approximation it changes by 10% between a coarser mesh of phonons and this one.", "The conductivity would be 33% higher without four-phonon scattering, and unchanged in the relaxation-time approximation.", "Our own correction for the longest sound waves, which phono3py's mesh samples poorly, gives 9% of the conductivity.", "The grains' walls are taken to scatter every phonon. The conductivity in grains includes 0.49 W/(m K) of tunnelling, which was calculated again with the walls' scattering added to the modes' widths. The values by axis within one grain include tunnelling.", "Tunnelling isn't calculated again for the mean values without four-phonon scattering and with one isotope of each element, but is held at 0.49 W/(m K).", "By the fitted force constants, the lowest optical mode at Γ is 52 cm⁻¹, with 89% of its kinetic energy on Cu (80% on Cu3); and the lowest mode of the waves that double the cell, at q = (0, 0, 1/2), is 34 cm⁻¹, with 52% of its kinetic energy on Cu (27% on Cu2 and 12% on Cu1), 33% on O and 16% on P (13% on P2). Under 40 cm⁻¹ the fit can be off by tens of cm⁻¹, and can hide a weak instability. A mode can be low because its atoms are heavy, so these shares needn't show which atom is held most loosely.", "A separate calculation of its harmonic spectrum, by frozen waves, found no imaginary mode at its own wavevectors.", "The remaining notes are on the crystal's structure and ground state.", "The ground state's Fermi level lies about 0.8 eV below a gap of about 0.9 eV, with 4 holes between them for every 28 atoms."]}, "run_times": {"this_property": ["Drawing of randomly displaced supercells: 7 s on 4 vCPUs (AMD EPYC).", "r²SCAN single point, 146 runs (spin-polarised): from 54 s (84 atoms, 16 k-points) to 8.5 min (140 atoms, 48 k-points) on 16 vCPUs, summing to 6.7 h.", "phono3py and our own script, phonon Boltzmann transport with three-phonon scattering and randomly sampled four-phonon processes, after a fit of force constants to given forces (28 atoms, 245 three-phonon q-points): 20 min on 60 vCPUs (AMD EPYC).", "Together these used 127 vCPU-hours."]}}